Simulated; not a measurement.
{"formula": "SrFeRhO6", "space_group": "P312", "property": "electric field gradients and quadrupole couplings", "method": {"name": "r²SCAN+U (U = 2.5 eV on Fe)", "program": "dft", "known_error": "In our tests on 74 crystals, none a known magnet or with a U, 83 quadrupole couplings lay typically 10% from the measured ones, but small ones can be far off, and in four salts with nearly degenerate d orbitals Fe's Mössbauer splittings were mostly 1.6 to 3 times too large."}, "notes": ["The gradients are for atoms at rest. Vzz is the tensor's principal value of largest size. A coupling is the size of eQVzz/h, for the isotope's tabulated quadrupole moment Q (Stone, IAEA, INDC(NDS)-0833, 2021).", "The gradients are those of the magnetic state, whose order, uneven filling of the orbitals or slight distortion can give a site a gradient or an asymmetry that the structure's symmetry forbids. Where it makes a site's atoms differ, the largest is given. An NQR line leaves out the hyperfine field of that order, which would split it.", "The remaining notes are on the crystal's structure and ground state.", "r²SCAN+U can choose the wrong magnetic order, or give one to a crystal that really has none."], "caution": "The crystal's structure or ground state is in some doubt; see the notes after the results.", "structure": {"cell": {"a": 5.058, "c": 5.317}, "sites": [["Sr", "1a", 0, 0, 0], ["Fe", "1d", "1/3", "2/3", 0.5], ["Rh", "1f", "2/3", "1/3", 0.5], ["O", "6l", 0.0121, 0.3897, 0.6983]], "relaxed_in": "r²SCAN+U (U = 2.5 eV on Fe)", "starting_structure": "a calculated one from the Alexandria database"}, "values": {"sites": {"Sr": {"Vzz_1e21_V_per_m2": -3.66, "asymmetry": 0.0, "isotope": "87Sr", "quadrupole_coupling_size_MHz": 27.0, "highest_NQR_line_MHz": 4.5}, "Fe": {"Vzz_1e21_V_per_m2": 2.15, "asymmetry": 0.0}, "Rh": {"Vzz_1e21_V_per_m2": -15.3, "asymmetry": 0.0}, "O": {"Vzz_1e21_V_per_m2": -7.42, "asymmetry": 0.51, "Vzz_axis": "at 88° to its shortest bond (to Fe)", "isotope": "17O", "quadrupole_coupling_size_MHz": 4.59, "highest_NQR_line_MHz": 1.32}}}, "ground_state": {"method": "r²SCAN+U", "program": "dft", "energy_above_hull_meV_per_atom": 98, "magnetic_order": "antiferromagnetic"}, "notes_on_the_results": {"notes": ["By Löwdin's projections, O's p orbital along the axis of Vzz holds 1.73 electrons, and the two across it 1.55 each on average. These counts move charge from anions to cations, so they compare only between sites with like neighbours, and to about 0.03 electron. In our tests an imbalance of under 0.2 electron followed the gradient poorly.", "The remaining notes are on the crystal's structure and ground state.", "The crystal's relaxation began in space group C2 with 9 atoms in the primitive cell, and ended within 0.03 Å of the higher symmetry of space group P312.", "Against the structure on which the magnetic orders were first compared, the lowest one's relaxation strains the crystal by up to 1.6% and shifts atoms by up to 0.07 Å.", "The electrons with a U may settle in several states, and this is the lowest that a search found in this cell.", "The crystal has moments on Rh, which has no U, and in our tests on such compounds the gap in r²SCAN+U was typically a third of HSE06's.", "The ground state leaves out spin–orbit coupling, which is strong on Rh, and can change or remove the moments, and with them the order and any gap."]}, "run_times": {"this_property": ["r²SCAN+U single point with electric field gradients (18 atoms, 256 k-points, spin-polarised): 36 s on 16 vCPUs (AMD EPYC).", "r²SCAN+U single point (18 atoms, 256 k-points, spin-polarised): 51 s on 16 vCPUs (AMD EPYC).", "Together these used 23 vCPU-minutes."]}}